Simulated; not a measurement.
{"formula": "MgIn15Bi4", "space_group": "P4/mmm", "property": "plasma frequency and Fermi velocity", "method": {"name": "r²SCAN+rVV10", "program": "The DFT code and BoltzTraP2 26.3.1", "known_error": "In our tests on 28 metals, its plasma frequencies missed the measured ones by 13% in the median and were mostly too high, most of all in the magnets Fe and FeSn, at 1.7 and 2.6 times the measured."}, "notes": ["BoltzTraP2 interpolated the bands from 4950 irreducible k-points. The sums over the Fermi surface are at 300 K, without spin–orbit coupling. The plasma frequency is Drude's, unscreened. All electrons are taken to have one mean free path λ, which isn't calculated. Correlations that make electrons heavier are left out."], "caution": "The crystal's structure or ground state is in some doubt; see the notes after the results.", "values": {"plasma_frequency_eV": 6.02, "rms_fermi_velocity_1e5_m_per_s": 9.49, "resistivity_times_mean_free_path_1e-16_ohm_m2": 13.7, "lowest_plasma_frequency_eV": 4.4, "highest_plasma_frequency_eV": 6.68, "resistivity_times_mean_free_path_along_best_axis_1e-16_ohm_m2": 11.3, "resistivity_times_mean_free_path_along_worst_axis_1e-16_ohm_m2": 23.5}, "structure": {"cell": {"a": 4.425, "c": 27.785}, "sites": [["Mg", "1a", 0, 0, 0], ["In", "1c", 0.5, 0.5, 0], ["In", "2e", 0, 0.5, 0.5], ["In", "2h", 0.5, 0.5, 0.1729], ["In", "2h", 0.5, 0.5, 0.3818], ["In", "4i", 0, 0.5, 0.0862], ["In", "4i", 0, 0.5, 0.2941], ["Bi", "2g", 0, 0, 0.2082], ["Bi", "2g", 0, 0, 0.4084]], "relaxed_in": "r²SCAN+rVV10", "starting_structure": "a calculated one from the Alexandria database"}, "ground_state": {"method": "r²SCAN+rVV10", "program": "dft", "energy_above_hull_meV_per_atom": 51, "magnetic_order": "none"}, "notes_on_the_results": {"notes": ["The plasma frequency is 6.68 eV in the ab plane and 4.40 along c, with a root mean square of 6.02. On their own k-mesh, these sums have 0.42 states per eV and atom at the Fermi level.", "The resistivity times λ is 11.3 × 10⁻¹⁶ Ω m² in the ab plane and 23.5 along c, with a harmonic mean of 13.7.", "The remaining notes are on the crystal's structure and ground state.", "The crystal's relaxation moved far from the starting structure."]}, "run_times": {"this_property": ["r²SCAN+rVV10 single point with band energies, 18 runs (20 atoms, 98 k-points): from 15 s (bands at 25 k-points) to 4.4 min (bands at 990 k-points) on 16 vCPUs, summing to 37 min.", "BoltzTraP2, band interpolation and Boltzmann transport, 6 runs (20 atoms): from 7 s (16 bands, 25 irreducible k-points) to 34 s (17 bands, 1,932 irreducible k-points) on 4 vCPUs, summing to 82 s.", "BoltzTraP2, band interpolation and Boltzmann transport (20 atoms, 17 bands, 4,950 irreducible k-points): 2.0 min on 32 vCPUs (AMD EPYC).", "Together these used 11 vCPU-hours."]}}